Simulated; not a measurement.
{"formula": "Sc4GeTe3", "space_group": "I4/mmm", "property": "orbital make-up of the electronic states", "method": {"name": "r²SCAN, with Löwdin's projections of the states", "program": "our DFT code", "known_error": "In our tests on 61 crystals, our DFT code and VASP agreed within 0.05 eV on a centre and 1 point on a share nine times in ten, but another choice of orbitals often changes a share by 10 to 60% of itself, and typically moves a centre by 0.1 eV, or by 0.3 for an early metal's d and 0.7 for a metal's p."}, "notes": ["Our DFT code projects the states on free atoms' orbitals, made orthogonal by Löwdin's method, and our own script averages over energy, so counts and shares are approximate.", "A shell's centre is the mean energy of the middle 80% of its filled states, over all its element's atoms, and its marks are the means around their 10% and 90% points. Its count includes its share of the bonds, so a formally empty shell has one too.", "Energies are from the Fermi level, and states are counted down to −17 eV. A shell may have gaps between its marks, so its centre is a mean and needn't be a level. Weight in a distant band can pull a mark far out, and the centre too.", "Densities of states are of both spins, and are converged to about 5%, except beside narrow peaks and in dips. Those at the Fermi level are averaged over about 0.1 eV, so beside a steep edge they take in its tail.", "The rest of the states lies in shells that aren't named, such as most elements' outer s, or in no orbital, as between the atoms. Most metals' empty p shells aren't projected on, so their neighbours' counts and shares take in part of that weight.", "The d shell of Sc is wide enough to take in part of the neighbours' states, so its weight in the filled states and at the Fermi level can be too high.", "These states are calculated without spin–orbit coupling, which would split Te 5p."], "caution": "The crystal's structure or ground state is in some doubt; see the notes after the results.", "structure": {"cell": {"a": 5.779, "c": 11.743}, "sites": [["Sc", "4c", 0, 0.5, 0], ["Sc", "4e", 0, 0, 0.2252], ["Ge", "2a", 0, 0, 0], ["Te", "2b", 0, 0, 0.5], ["Te", "4d", 0, 0.5, 0.25]], "relaxed_in": "r²SCAN", "starting_structure": "a calculated one from the Alexandria database"}, "values": {"filled_shells": {"Sc 3d": {"electrons_per_atom": 1.9, "centre_eV": -2.74, "lower_mark_eV": -7.2, "upper_mark_eV": -0.3}, "Ge 4s": {"electrons_per_atom": 1.5, "centre_eV": -8.68, "lower_mark_eV": -8.8, "upper_mark_eV": -7.1}, "Ge 4p": {"electrons_per_atom": 3.5, "centre_eV": -2.16, "lower_mark_eV": -4.5, "upper_mark_eV": -1.5}, "Te 5s": {"electrons_per_atom": 1.7, "centre_eV": -12.77, "lower_mark_eV": -13.3, "upper_mark_eV": -11.9}, "Te 5p": {"electrons_per_atom": 4.7, "centre_eV": -4.42, "lower_mark_eV": -5.7, "upper_mark_eV": -3.1}}, "states_at_the_fermi_level_per_eV_per_atom": 0.48, "mean_states_per_eV_per_atom_in_ranges_from_the_fermi_level": {"−1.5 to 0 eV": 0.22, "−0.3 to 0 eV": 0.41, "0 to 0.3 eV": 0.53, "0 to 1.5 eV": 1.34}, "shares_at_the_fermi_level_percent": {"Sc 3d": 88, "Te 5p": 4, "Ge 4p": 2, "the rest": 6}, "states_at_the_fermi_level_per_eV_per_atom_of_its_element": {"Sc 3d": 0.84, "Ge 4s": 0.002, "Ge 4p": 0.076, "Te 5s": 0.004, "Te 5p": 0.048}}, "ground_state": {"method": "r²SCAN", "program": "our DFT code", "energy_above_hull_meV_per_atom": 49, "magnetic_order": "none"}, "notes_on_the_results": {"notes": ["Within 1.5 eV of the Fermi level the density of states, per eV and atom and averaged over about 0.1 eV, is highest (2.49) at the upper end of that range. Within 1.5 eV of the Fermi level it is lowest (0.077) at −1.05 eV.", "The remaining notes are on the crystal's structure and ground state.", "Another structure of this formula, one from Alexandria in space group Cmmm, lies 34 meV per atom below the crystal."]}, "run_times": {"this_property": ["Our DFT code, r²SCAN single point with density of states (8 atoms, 7×7×7 k-mesh, 13×13×13 k-mesh for the density of states): 20 s on 16 vCPUs (AMD EPYC)."]}}